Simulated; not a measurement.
{"formula": "Cr4RhPd", "space_group": "F-43m", "property": "relaxed structure and formation energy", "method": {"name": "r²SCAN", "program": "dft", "known_error": "On magnetic metals in our tests, it missed measured formation enthalpies by 0.08 eV per atom and volumes by 2% on average. Its competing phases and elements may have used any of our builds. Put on one zero, their energies agreed within 0.13 meV per atom in nine of ten, but about one magnetic run in fifty ended in another state."}, "notes": ["A learned potential took the relaxation's first steps, and DFT finished it. No distortion of lower symmetry was looked for, except any that an order of spins or orbitals brings, so the crystal may be unstable against one.", "The hull is built from a list of measured and predicted phases of these elements, in the same method. Most of those were relaxed by a learned potential and then loosely by DFT, which in a few left the potential's cell as it was.", "In our tests the cohesive energies of 22 transition metals missed by 0.4 eV per atom on average, and a compound carries its elements' errors in proportion.", "The states at the Fermi level are averaged over about 0.1 eV.", "Our list of phases has no other structure of this formula, so none was compared.", "r²SCAN puts the magnetic metals Cr, Fe and Co too low in energy beside many of their compounds, so one that has been made can seem unstable, most of all where that element is among its competing phases. In our tests, the formation energies of CoSb, Co₂P, Zr₂Co, HfCo₂, FeGe, FeSi and Cr₃Si lay about 0.1 to 0.2 eV per atom above measured ones, but those of Pt's alloys with Cr or Fe (CrPt₃, FePt, FePt₃ and Fe₃Pt) lay about as far below.", "r²SCAN can give a metal moments that are too large, or that the real one lacks, and can choose the wrong order."], "caution": "Some of these results are doubtful; see the notes after them.", "structure": {"cell": {"a": 6.889}, "sites": [["Cr", "16e", 0.6246, 0.6246, 0.6246], ["Rh", "4a", 0, 0, 0], ["Pd", "4c", 0.25, 0.25, 0.25]], "relaxed_in": "r²SCAN", "before_relaxation": {"source": "a calculated one from the Alexandria database", "space_group": "F-43m", "cell": {"a": 6.722}, "sites": [["Cr", "16e", 0.6234, 0.6234, 0.6234], ["Rh", "4a", 0, 0, 0], ["Pd", "4c", 0.25, 0.25, 0.25]]}}, "values": {"formation_energy_eV_per_atom": 0.227, "energy_above_hull_meV_per_atom": 327, "cohesive_energy_eV_per_atom": 3.69, "band_gap_eV": 0.0, "states_at_fermi_level_per_eV_per_atom": 0.81, "unenhanced_sommerfeld_coefficient_mJ_per_K2_per_mol_of_atoms": 1.92, "density_g_per_cm3": 8.48, "volume_Å3_per_atom": 13.62, "magnetic_order": "antiferromagnetic", "kind_of_order_is_decided_in_this_method": true, "net_moment_μB_per_formula_unit": 0.0, "dimensions_of_bonding": 3, "is_polar": false, "nearest_neighbours_Å": {"Cr–Cr": 2.43, "Cr–Pd": 2.86, "Cr–Rh": 2.86}, "neighbours": {"Cr": "6 Cr (3 at 2.43 and 3 at 2.44 Å), 3 Pd at 2.86 Å and 3 Rh at 2.86 Å [icosahedron]", "Rh": "12 Cr at 2.86 Å and 4 Pd at 2.98 Å", "Pd": "12 Cr at 2.86 Å and 4 Rh at 2.98 Å"}, "lowest_mixture_of_other_formulas": [{"formula": "CrPd", "space_group": "P4/mmm", "share_of_atoms": 0.333, "formation_energy_eV_per_atom": -0.149, "structure_is_by_analogy": true}, {"formula": "CrRh", "space_group": "P4/mmm", "share_of_atoms": 0.333, "formation_energy_eV_per_atom": -0.15, "structure_is_by_analogy": true}, {"formula": "Cr", "share_of_atoms": 0.333}], "energy_above_that_mixture_meV_per_atom": 327}, "notes_on_the_results": {"notes": ["The formation energy is relative to antiferromagnetic bcc Cr, fcc Rh and fcc Pd (ferromagnetic in r²SCAN, unlike the real metal; the moments lower that metal by about 10 meV per Pd atom).", "In its magnetic order, a distortion strains the crystal by up to 2.0% and shifts atoms by up to 0.05 Å, which is averaged out in the structure that is given."]}, "run_times": {"relaxation_and_ground_state": ["The learned potential PET-OMat, first guess at the structure, which DFT may not use (6 atoms): 6 s on 4 vCPUs (AMD EPYC).", "r²SCAN single point, 20 runs: from 7 s (6 atoms, 9×9×9 k-mesh, light settings) to 63 s (6 atoms, 1,152 k-points, spin-polarised) on 4 vCPUs, summing to 8.9 min.", "r²SCAN single point, 5 runs (12 atoms, spin-polarised): from 13 s (256 k-points, light settings) to 29 s (432 k-points, light settings) on 16 vCPUs (AMD EPYC), summing to 1.9 min.", "r²SCAN relaxation, 2 runs (6 atoms, 8×8×8 k-mesh): 8 s (5 steps) and 10 s (6 steps) on 4 vCPUs (AMD EPYC).", "r²SCAN relaxation, 2 runs (spin-polarised): 27 s (12 atoms, 216 k-points, 6 steps) and 29 s (6 atoms, 8×8×8 k-mesh, 8 steps) on 16 vCPUs.", "r²SCAN single point (12 atoms, 256 k-points, spin-polarised, light settings): 3.0 min on 4 vCPUs (Intel Xeon).", "r²SCAN single point with band energies (12 atoms, 500 k-points, bands at 214 k-points, spin-polarised): 55 s on 16 vCPUs (AMD EPYC).", "Together these used 1.8 vCPU-hours."]}}